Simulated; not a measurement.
{"formula": "FrSrAs", "space_group": "P4/nmm", "property": "relaxed structure and formation energy", "method": {"name": "r²SCAN+rVV10", "program": "dft", "known_error": "On compounds with a large volume per atom in our tests, it missed measured formation enthalpies by 0.06 eV per atom and volumes by 1.7% on average."}, "notes": ["A learned potential took the relaxation's first steps, and DFT finished it. No distortion of lower symmetry was looked for, except any that an order of spins or orbitals brings, so the crystal may be unstable against one.", "The values with spin–orbit coupling rest on a further run, with no atom moved. All the others leave it out.", "The hull is built from a list of measured and predicted phases of these elements, in the same method. Most of those were relaxed by a learned potential and then loosely by DFT, which in a few left the potential's cell as it was.", "Our list of phases has no other structure of this formula, so none was compared.", "Nearly all the compounds of Fr from which the hull is built are copies of like elements' compounds, so a missing competing phase is likelier than usual.", "Francium has no stable isotope, so this crystal is radioactive.", "The gap in r²SCAN+rVV10 is typically 20 to 30% too narrow, by our tests."], "values": {"formation_energy_eV_per_atom": -0.99, "energy_above_hull_meV_per_atom": 0, "band_gap_eV": 1.14, "gap_is_direct": false, "least_direct_gap_eV": 1.27, "density_g_per_cm3": 5.17, "volume_Å3_per_atom": 41.27, "magnetic_order": "none", "formation_energy_with_spin_orbit_eV_per_atom": -0.995, "band_gap_with_spin_orbit_eV": 1.12, "least_direct_gap_with_spin_orbit_eV": 1.21, "dimensions_of_bonding": 3, "is_polar": false, "nearest_neighbours_Å": {"Sr–As": 3.12, "Fr–As": 3.67}, "neighbours": {"Fr": "5 As (1 at 3.67 and 4 at 4.18 Å) and 4 Sr at 4.17 Å [1 more As at 4.69 Å]", "Sr": "4 As at 3.12 Å [SrAs₄ tetrahedron, angles 104 to 121°]", "As": "4 Sr at 3.12 Å and 5 Fr (1 at 3.67 and 4 at 4.18 Å)"}, "shortest_distances_of_other_pairs_Å": {"Sr–Sr": 3.85}, "lowest_mixture_of_other_formulas": [{"formula": "Sr4As3", "space_group": "Pbam", "share_of_atoms": 0.583, "formation_energy_eV_per_atom": -1.366, "structure_is_from": "the Materials Project"}, {"formula": "Fr3As", "space_group": "P6_3cm", "share_of_atoms": 0.333, "formation_energy_eV_per_atom": -0.389, "structure_is_by_analogy": true}, {"formula": "Fr", "share_of_atoms": 0.083}], "energy_above_that_mixture_meV_per_atom": -63}, "structure": {"origin_choice": 2, "cell": {"a": 5.442, "c": 8.36}, "sites": [["Fr", "2c", 0.25, 0.25, 0.3781], ["Sr", "2a", 0.75, 0.25, 0], ["As", "2c", 0.25, 0.25, 0.8169]], "relaxed_in": "r²SCAN+rVV10", "before_relaxation": {"source": "a guess, made by putting other elements into another crystal's structure, with its cell estimated from like compounds, by learned potentials and a fit to DFT's volumes", "space_group": "P4/nmm", "origin_choice": 2, "cell": {"a": 5.552, "c": 8.41}, "sites": [["Fr", "2c", 0.25, 0.25, 0.3801], ["Sr", "2a", 0.75, 0.25, 0], ["As", "2c", 0.25, 0.25, 0.8171]]}}, "notes_on_the_results": {"notes": ["Through its 4 As, Sr shares edges with 4 Sr, and corners with 4 Sr (Sr–As–Sr 121°). That count leaves out Fr.", "The strongest bonds, judged by their lengths, form a three-dimensional network, which would be layers without the Fr–As bonds of 4.18 Å or more.", "The formation energy is relative to bcc Fr (a calculated form, as the solid has never been made), fcc Sr (ferromagnetic in r²SCAN+rVV10, unlike the real metal; the moments lower that metal by about 8 meV per Sr atom) and grey As.", "The relaxed crystal is itself among the listed phases, one built by analogy with a form of CsSrAs.", "No moments survive from a start with parallel spins.", "The band gap is indirect, from M to Γ. The least direct gap lies at Γ."]}, "run_times": {"relaxation_and_ground_state": ["The learned potential PET-MAD, first guess at the structure, which DFT may not use (6 atoms): 11 s on 4 vCPUs (AMD EPYC).", "r²SCAN+rVV10 single point, 2 runs (6 atoms, 36 k-points): 12 s and 35 s (spin-polarised) on 4 vCPUs (Intel Xeon).", "r²SCAN+rVV10 relaxation, 2 runs (6 atoms): 48 s (150 k-points, 2 steps) and 66 s (36 k-points, 6 steps) on 4 vCPUs (Intel Xeon).", "r²SCAN+rVV10 single point with band energies, 2 runs (6 atoms, 36 k-points): 15 s (bands at 6 k-points) and 23 s (bands at 46 k-points) on 4 vCPUs (Intel Xeon).", "r²SCAN+rVV10+SOC single point with band energies (6 atoms, 36 k-points, bands at 11 k-points): 27 s on 16 vCPUs (Intel Xeon).", "Together these used 21 vCPU-minutes."]}}